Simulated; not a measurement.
{"series": "Bi in the voids of amorphous equal alloys of Zr", "what_changes": "the other metal", "about": "These values are gathered from the members' own records, and the series may have further members that aren't given here. A pair of members is compared in the methods that have both. The methods disagree on it if two put it in opposite orders, each by more than any stated margin, and it's otherwise too close to tell if one is within that margin. Signs are counted likewise. A percentage is null where the mean size is within the margin. Agreement between methods doesn't show that they're right.", "quantities": [{"quantity": "the mean solution energy of an extra atom that was put into a void, against its element, in eV", "methods_and_checks": ["Plane-wave PAW DFT, on paths that a learned potential proposed, in cells of 100 to 120 atoms that learned potentials quenched. The other methods are single points on them, and PBEsol's and RPBE's are scaled to their own volumes. This missed its check. In 16 scored cases in glasses of metals alone, the main method's mean barrier was on average 48% from the measured activation energy of diffusion (Hahn et al., 1987; Dörner and Mehrer, 1991; Sharma et al., 1994; Faupel et al., 2003; Rigoni et al., 2024), and too low in all, where our mark was 20%. So these single hops' barriers and rates shouldn't be taken for those of long-range diffusion. Changes between guests in one glass were off by a mean of 0.18 eV, or 65% of their measured size, and 8 of the 8 over 0.3 eV had the right sign. Ag's mean barrier in CuZr was 32% over a doubtful measurement that we had set aside beforehand. No solution energy was checked. Sites differ, so in nitrides and carbides a case's mean solution energy has a standard error of about 0.24 eV (34% of its typical size), and its mean barrier one of 0.23 eV (18%). In other hosts those are 0.16 eV (26%) and 0.18 eV (16%)."], "members": [{"member": "amorphous Co₅₀Zr₅₀"}, {"member": "amorphous Ni₅₀Zr₅₀", "note": "In 3 of 6 places it took a host atom's site.", "r²SCAN": 0.25, "PBEsol": 0.25, "RPBE": 0.48}, {"member": "amorphous Ru₅₀Zr₅₀", "note": "In 3 of 6 places it took a host atom's site.", "r²SCAN": 0.55, "PBEsol": 0.38, "RPBE": 0.64}]}, {"quantity": "the mean barrier of the lowest single hop that was found from where it came to rest, in eV", "methods_and_checks": ["Plane-wave PAW DFT, on paths that a learned potential proposed, in cells of 100 to 120 atoms that learned potentials quenched. The other methods are single points on them, and PBEsol's and RPBE's are scaled to their own volumes. This missed its check. In 16 scored cases in glasses of metals alone, the main method's mean barrier was on average 48% from the measured activation energy of diffusion (Hahn et al., 1987; Dörner and Mehrer, 1991; Sharma et al., 1994; Faupel et al., 2003; Rigoni et al., 2024), and too low in all, where our mark was 20%. So these single hops' barriers and rates shouldn't be taken for those of long-range diffusion. Changes between guests in one glass were off by a mean of 0.18 eV, or 65% of their measured size, and 8 of the 8 over 0.3 eV had the right sign. Ag's mean barrier in CuZr was 32% over a doubtful measurement that we had set aside beforehand. No solution energy was checked. Sites differ, so in nitrides and carbides a case's mean solution energy has a standard error of about 0.24 eV (34% of its typical size), and its mean barrier one of 0.23 eV (18%). In other hosts those are 0.16 eV (26%) and 0.18 eV (16%)."], "members": [{"member": "amorphous Co₅₀Zr₅₀"}, {"member": "amorphous Ni₅₀Zr₅₀", "note": "In 3 of 6 places it took a host atom's site.", "r²SCAN": 1.22, "PBEsol": 1.28, "RPBE": 1.15}, {"member": "amorphous Ru₅₀Zr₅₀", "note": "In 3 of 6 places it took a host atom's site.", "r²SCAN": 1.24, "PBEsol": 1.37, "RPBE": 1.21}]}, {"quantity": "the mean energy at that hop's top, against the guest's element, in eV", "methods_and_checks": ["Plane-wave PAW DFT, on paths that a learned potential proposed, in cells of 100 to 120 atoms that learned potentials quenched. The other methods are single points on them, and PBEsol's and RPBE's are scaled to their own volumes. This missed its check. In 16 scored cases in glasses of metals alone, the main method's mean barrier was on average 48% from the measured activation energy of diffusion (Hahn et al., 1987; Dörner and Mehrer, 1991; Sharma et al., 1994; Faupel et al., 2003; Rigoni et al., 2024), and too low in all, where our mark was 20%. So these single hops' barriers and rates shouldn't be taken for those of long-range diffusion. Changes between guests in one glass were off by a mean of 0.18 eV, or 65% of their measured size, and 8 of the 8 over 0.3 eV had the right sign. Ag's mean barrier in CuZr was 32% over a doubtful measurement that we had set aside beforehand. No solution energy was checked. Sites differ, so in nitrides and carbides a case's mean solution energy has a standard error of about 0.24 eV (34% of its typical size), and its mean barrier one of 0.23 eV (18%). In other hosts those are 0.16 eV (26%) and 0.18 eV (16%)."], "members": [{"member": "amorphous Co₅₀Zr₅₀"}, {"member": "amorphous Ni₅₀Zr₅₀", "note": "In 3 of 6 places it took a host atom's site.", "r²SCAN": 1.47, "PBEsol": 1.54, "RPBE": 1.63}, {"member": "amorphous Ru₅₀Zr₅₀", "note": "In 3 of 6 places it took a host atom's site.", "r²SCAN": 1.8, "PBEsol": 1.75, "RPBE": 1.85}]}]}